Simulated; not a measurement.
{"formula": "Mg2B24C", "space_group": "P-4n2", "property": "band gap under pressure", "method": {"name": "r²SCAN, from cells of slightly less and more volume with the shape and atoms relaxed, at 0 K", "program": "dft", "known_error": "In our tests of r²SCAN on nine mostly stiff crystals without moments, the gap's dE/d ln V was on average 1.0 eV from the measured one and its dE/dP 7 meV per GPa, though a soft crystal's error per GPa can be many times that."}, "notes": ["The remaining notes are on the crystal's structure and ground state.", "The gap in r²SCAN is typically 20 to 30% too narrow, by our tests."], "caution": "Some of these results are doubtful; see the notes after them.", "structure": {"cell": {"a": 8.947, "c": 5.077}, "sites": [["Mg", "2a", 0, 0, 0], ["Mg", "2c", 0, 0.5, 0.25], ["B", "8i", 0.0778, 0.2407, 0.9153], ["B", "8i", 0.0797, 0.3252, 0.5985], ["B", "8i", 0.0926, 0.7692, 0.0874], ["B", "8i", 0.0985, 0.6938, 0.4164], ["B", "8i", 0.116, 0.1283, 0.6245], ["B", "8i", 0.2354, 0.2514, 0.4149], ["C", "2b", 0, 0, 0.5]], "relaxed_in": "r²SCAN", "starting_structure": "a calculated one from the Materials Project"}, "values": {"gap_slope_with_pressure_meV_per_GPa": -0.6, "gap_slope_with_log_volume_eV": 0.12, "least_direct_gap_slope_with_log_volume_eV": 0.32, "hydrostatic_bulk_modulus_GPa": 215}, "ground_state": {"method": "r²SCAN", "program": "dft", "energy_above_hull_meV_per_atom": 0, "band_gap_eV": 2.74, "magnetic_order": "none"}, "notes_on_the_results": {"notes": ["With 2% less and more volume (steps of 0.02 in ln V), and the shape and atoms relaxed, the pressure changes by +4.46 and −4.15 GPa, which is a bulk modulus of 215 GPa. Each 1% of volume changes a by 0.33% and c by 0.35%.", "The r²SCAN gap changes by −2 meV when squeezed and by +3 meV when stretched, so dE/d ln V is 0.12 eV and dE/dP is −0.6 meV per GPa.", "The least direct gap changes by −6 meV when squeezed and by +7 meV when stretched, so its dE/d ln V is 0.32 eV and its dE/dP is −1.5 meV per GPa.", "A slope of under 1 eV in the volume is within the method's error, so even its sign is unsure."]}, "run_times": {"this_property": ["r²SCAN relaxation in a fixed cell, 5 runs (54 atoms, 90 k-points): from 33 s (2 steps) to 2.4 min (5 steps) on 16 vCPUs (AMD EPYC), summing to 5.3 min.", "r²SCAN single point with band energies, 3 runs (54 atoms, 24 k-points, bands at 30 k-points): 17 to 19 s each on 16 vCPUs (AMD EPYC), summing to 54 s.", "Together these used 99 vCPU-minutes."]}}